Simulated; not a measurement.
{"formula": "BaZn2Sn2", "space_group": "P4/nmm", "property": "Bader charges", "method": {"name": "r²SCAN, with Bader's analysis of the density", "program": "our DFT code", "known_error": "In our tests on over 100 crystals, our DFT code's and VASP's mean charges of an element differed by 0.01 e in the median, and by about 0.3 e at most, in perchlorates, where our DFT code's match a calculation with all the electrons."}, "notes": ["Sites are numbered by element in the order of the structure's list, and are given only where an element's atoms differ by 0.05 e or more.", "A Bader charge is not an oxidation state: in a salt it's usually smaller, and in an alloy it also counts how the atoms share the space.", "Our own script averages the atoms' charges, and gives any maximum of the density on a bond between two like atoms of a non-metal or metalloid to those atoms.", "Electrons between the atoms, as in an electride, count as an atom's unless the density has a maximum there.", "The values leave out spin–orbit coupling."], "values": {"mean_charges_e": {"Ba": 1.25, "Zn": -0.09, "Sn": -0.54}, "charges_of_unlike_sites_e": {"Zn1": -0.04, "Zn2": -0.14, "Sn1": -0.39, "Sn2": -0.68}, "mean_basin_volumes_Å3": {"Ba": 27.6, "Zn": 19.5, "Sn": 30.7}}, "structure": {"origin_choice": 2, "cell": {"a": 4.764, "c": 11.274}, "sites": [["Ba", "2c", 0.25, 0.25, 0.2421], ["Zn", "2a", 0.75, 0.25, 0], ["Zn", "2c", 0.25, 0.25, 0.6346], ["Sn", "2b", 0.75, 0.25, 0.5], ["Sn", "2c", 0.25, 0.25, 0.8722]], "relaxed_in": "r²SCAN", "starting_structure": "a measured one from the Crystallography Open Database"}, "ground_state": {"method": "r²SCAN", "program": "our DFT code", "energy_above_hull_meV_per_atom": 0, "magnetic_order": "none"}, "run_times": {"this_property": ["Our DFT code, r²SCAN single point with Bader charges (10 atoms, 384 k-points): 18 s on 4 vCPUs (AMD EPYC)."]}}